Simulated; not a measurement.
{"compound": "Ru(C9H12)(C6H10)(CO)", "formula": "C16H22ORu", "g_per_mol": 331.4, "ligands_with_charges_guessed_from_their_bond_lengths": {"C9H12": "C1=CC2CC=CC(C1)C2, bound by 4 C", "C6H10": "C=C(C)C(=C)C, bound by 4 C", "CO": "[C-]#[O+], bound by 1 C"}, "crystal": "The start is a measured structure (at 200 K, Hiroi et al., 2014, doi:10.1021/om500927z; COD 4084665). As it's used here, it's in P-1 and is made of molecules, with 2 C16H22ORu in a primitive cell.", "method": "Plane-wave PAW DFT in VASP 6.6.1, at 520 eV, without spin–orbit coupling. rev-vdW-DF2 relaxed the crystal, with its cell and in its starting symmetry unless a mode at Γ proved clearly unstable, and the free molecule. r²SCAN-D4, r²SCAN+rVV10 and, in all but the dearest crystals, PBE0-D4 are single points on those structures. The compound is taken to stay this crystal and to evaporate whole: melting, other crystal forms, the loss of a ligand and decomposition weren't calculated, so a value doesn't show that it can be sublimed. Each molecule is in a cube that keeps it over 9 Å from its images, with a dipole correction. The crystal's k-mesh is 2×2×2 for its energies, in a primitive cell of 7.3×8.5×11.8 Å. PBE0's exact exchange is cut off at 7 Å in both phases. No larger or smaller molecule was tried in the vapour. Its vibrations weren't calculated, so it has no vapour pressure, and the crystal's stability is untested.", "known_errors": ["In a check against measurements, rev-vdW-DF2 met our marks for enthalpies and temperatures, but missed our mark for changes between like compounds. They're mostly halides, carbonyls, cyclopentadienyls and β-diketonates, with no amide or alkoxide. Some vibrations, single points and gases' shapes were redone after its first scores.", "On 69 measured crystals the enthalpy's mean error was 13% in rev-vdW-DF2, 13% in r²SCAN-D4, 19% in r²SCAN+rVV10 and 11% in PBE0-D4, with biases of +8%, +3%, +17% and +3%. Part of that is the measurements', as two of one compound differ by 13% on average, in the 39 that have several. In rev-vdW-DF2 the change between 92 like pairs was off by 14 kJ/mol (81% of its mean size), with the right sign in 40 of the 53 changes of 10 kJ/mol or more.", "On 29, the kelvins at which a measured pressure is reached were off by 8%, 12%, 8% and 12%, in that order of methods, and the pressures by a mean 1.0, 1.6, 1.0 and 1.7 powers of ten. For the 16 metal-organics, hypothetical packings included, log10 of the calculated pressure over the measured one averaged +1.2, +1.9, +0.1 and +2.4, and 9 M(acac)3's entropies of sublimation were 12 to 20% too high, which r²SCAN+rVV10's high enthalpies offset.", "Hypothetical packings were off by 24% in 25 enthalpies and 15% in 6 temperatures, in rev-vdW-DF2. The worst temperature, ZrBr4's, was off by -44%.", "A second DFT program, our DFT code, repeated 44 early crystals' static energies on the same structures. It differed by a mean 1.5% in r²SCAN+rVV10, but was always lower in rev-vdW-DF2: by 4 to 7% for compounds with carbon, and by up to 18% for halides.", "In small crystals, 680 eV (six tested) or finer grids (five) moved the static energies by 0.6% at most. Another 3 Å on the least vacuum and the mesh's least repeat (eleven) moved them by up to 0.3%, or 2% in SbI3. A larger cell for the vibrations moved six crystals' entropies by up to 1.6%, and their lowest optical modes by up to 7%, but in 39 whose first cell had forces of over 0.04 eV/Å it moved the entropy by up to 6%, and in 17 of those a low mode by 10 to 58%. ", "For a random 30 early molecules of over 35 atoms, a longer search of the gas's shapes, from another seed, gained at most 0.6 kJ/mol (0.3% of the static energy). "], "spin": {"net_unpaired_electrons": "0", "about": "No other spin of the crystal's own molecule was calculated."}, "sublimation": [{"change": "Ru(C9H12)(C6H10)(CO), crystal → Ru(C9H12)(C6H10)(CO), gas", "static_energy_kJ_per_mol": {"rev-vdW-DF2": 111.6, "r²SCAN-D4": 99.7, "r²SCAN+rVV10": 118.3, "PBE0-D4": 93.4, "range": "24.9 kJ/mol, 24% of their mean size"}, "enthalpy_at_298_K_kJ_per_mol_guessed_as_2RT_less": {"rev-vdW-DF2": 106.6, "r²SCAN-D4": 94.7, "r²SCAN+rVV10": 113.3, "PBE0-D4": 88.5, "range": "24.8 kJ/mol, 25% of their mean size"}}], "parts_of_the_first_static_energy_kJ_per_mol": {"parting_the_rigid_molecules_in_rev-vdW-DF2": 113.6, "their_relaxing_in_the_gas_in_rev-vdW-DF2": -1.9, "the_D4_term_of_r²SCAN-D4": 68.3, "the_D4_term_of_PBE0-D4": 109.0}, "in_rev-vdW-DF2": {"mean_bonds_Å": {"measured": {"Ru–C": 2.188}, "relaxed_crystal": {"Ru–C": 2.189}, "gas": {"Ru–C": 2.186}}, "crystal": {"density_g_per_cm3": 1.654, "short_contacts_between_molecules_Å": {"C···H": 2.66, "H···H": 2.27, "O···H": 2.58, "Ru···O": 4.29}, "space_group": "P-1", "hall_symbol": "-P 1", "cell_Å_and_degrees": [7.347, 8.475, 11.792, 99.293, 100.426, 108.524], "fractional_sites": "Ru 0.8401 0.3021 0.7645; O 0.6624 0.4859 0.9328; C 0.7326 0.4129 0.8712; C 0.8771 0.2375 0.4799; C 0.2656 0.4050 0.6646; C 0.7440 0.8568 0.8169; C 0.5427 0.0339 0.8532; C 0.0177 0.0260 0.7430; C 0.7957 0.9180 0.7074; C 0.7378 0.0101 0.9032; C 0.7322 0.4023 0.6197; C 0.0815 0.5447 0.7893; C 0.5569 0.0821 0.7360; C 0.0483 0.1800 0.8399; C 0.6778 0.0292 0.6692; C 0.9144 0.1722 0.9123; C 0.8984 0.3604 0.5931; C 0.0810 0.4361 0.6813; H 0.9426 0.1399 0.4944; H 0.9521 0.3079 0.4204; H 0.7203 0.1718 0.4324; H 0.2366 0.2786 0.6080; H 0.3663 0.4204 0.7502; H 0.3455 0.5014 0.6205; H 0.8563 0.8085 0.8578; H 0.5992 0.7512 0.7940; H 0.5172 0.1331 0.9145; H 0.4161 0.9128 0.8403; H 0.0687 0.0668 0.6665; H 0.1058 0.9495 0.7743; H 0.7636 0.8078 0.6325; H 0.7423 0.9845 0.9924; H 0.5875 0.3271 0.5579; H 0.7503 0.5364 0.6525; H 0.0173 0.6444 0.7831; H 0.2141 0.5839 0.8625; H 0.4341 0.1133 0.6899; H 0.1984 0.2758 0.8740; H 0.6446 0.0253 0.5741; H 0.9647 0.2677 0.9966"}, "gas": {"Ru(C9H12)(C6H10)(CO)": {"search": "The learned potential OrbMol-v2 relaxed 24 shaken starts, with any groups turned, and no other isomer tried. DFT relaxed the shape that it has in the crystal's start, and the potential's lowest. They ended within 0.3 kJ/mol.", "ligand_atoms_at_bonding_distance": "Ru has 9 C", "dipole_D": 2.97, "structure_Å": "Ru 0.312 0.268 -0.302; O 1.011 3.227 -0.559; C 0.700 2.108 -0.435; C -0.074 -2.524 -2.208; C 2.192 -2.595 -0.178; C -2.367 -0.098 2.344; C -2.053 1.840 0.857; C -0.623 -1.738 1.758; C -1.961 -1.147 1.302; C -1.498 1.144 2.108; C 0.439 -0.017 -2.443; C 2.435 -0.079 -0.603; C -1.841 0.890 -0.303; C 0.385 -0.605 1.736; C -1.778 -0.503 -0.080; C -0.035 0.736 1.883; C 0.728 -1.302 -1.847; C 1.778 -1.335 -0.885; H -0.273 -3.187 -1.355; H 0.473 -3.113 -2.965; H -1.035 -2.239 -2.659; H 1.368 -3.306 -0.022; H 2.650 -2.370 0.795; H 2.957 -3.113 -0.783; H -2.218 -0.509 3.357; H -3.432 0.173 2.250; H -1.555 2.805 0.675; H -3.131 2.058 0.996; H -0.308 -2.557 1.094; H -0.714 -2.173 2.775; H -2.724 -1.941 1.232; H -1.549 1.825 2.975; H -0.474 0.035 -3.048; H 1.258 0.584 -2.850; H 2.783 0.541 -1.435; H 3.119 -0.072 0.253; H -2.112 1.252 -1.300; H 1.418 -0.848 2.010; H -1.976 -1.160 -0.933; H 0.711 1.463 2.217"}}}, "run_times": ["r²SCAN single point on a molecule, to choose its spin, in VASP (40 atoms): 57 s on 16 vCPUs (AMD EPYC).", "rev-vdW-DF2 relaxation of a crystal and its cell in VASP (80 atoms): 712 s on 16 vCPUs (AMD EPYC).", "single points on a crystal, up to r²SCAN+rVV10, in VASP (80 atoms): 376 s on 16 vCPUs (AMD EPYC).", "single points on a crystal, up to PBE0, in VASP (80 atoms): 2,575 s on 16 vCPUs (AMD EPYC).", "rev-vdW-DF2 single point on a molecule in its crystal's shape, in VASP (40 atoms): 113 s on 16 vCPUs (AMD EPYC).", "a search of a molecule's shapes, with the learned potential OrbMol-v2 (40 atoms): 140 s on 8 vCPUs (AMD EPYC).", "rev-vdW-DF2 relaxation of a molecule in VASP, 2 runs (40 atoms): 1,158 to 1,209 s each on 16 vCPUs (AMD EPYC).", "single points on a molecule, up to r²SCAN+rVV10, in VASP (40 atoms): 356 s on 16 vCPUs (AMD EPYC).", "single points on a molecule, up to PBE0, in VASP (40 atoms): 365 s on 16 vCPUs (Intel Xeon)."]}